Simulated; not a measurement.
{"formula": "WSe2", "space_group": "R3m", "property": "infrared spectrum", "method": {"name": "r²SCAN+rVV10, from the harmonic vibrations at Γ and the Born charges, with the response to a field in r²SCAN", "program": "dft", "known_error": "In our tests of r²SCAN on 200 measured infrared and Raman lines of 41 crystals, half of the frequencies were within 1.6% and nine in ten within 7%, soft ones worst, but no intensity was compared with a measurement."}, "notes": ["By symmetry, the optical modes are 2A1 + 2E, seen in both Raman and infrared spectra.", "Only a few kinds of bond are examined in naming a mode's motion, so it may also stretch others.", "The lines are at their harmonic, transverse frequencies. Stability away from Γ wasn't calculated. Intensities are areas, averaged over directions and for a mole of the formula as it's written. A relative one has the largest as 100. Brackets give the direction of the field that is absorbed. Only the main shares of the kinetic energy are given.", "The values leave out spin–orbit coupling.", "The remaining notes are on the crystal's structure and ground state.", "The gap in r²SCAN+rVV10 is typically 20 to 30% too narrow, by our tests.", "With spin–orbit coupling a gap in r²SCAN+rVV10 is usually too narrow, so it needn't be nearer the real one than the gap without."], "values": {"infrared_active_lines": 4, "strongest_line_cm-1": 248, "its_intensity_km_per_mol": 25.4, "total_intensity_km_per_mol": 29.5, "highest_polar_longitudinal_frequency_cm-1": 309, "lines": [{"frequency_cm-1": 176, "symmetry": "E (⊥ c)", "relative_intensity": 0, "raman_active": true, "kinetic_energy": "Se 100%"}, {"frequency_cm-1": 248, "symmetry": "E (⊥ c)", "relative_intensity": 100, "raman_active": true, "kinetic_energy": "Se 54%, W 46%"}, {"frequency_cm-1": 255, "symmetry": "A1 (∥ c)", "relative_intensity": 0, "raman_active": true, "kinetic_energy": "Se 100%"}, {"frequency_cm-1": 308, "symmetry": "A1 (∥ c)", "relative_intensity": 16, "raman_active": true, "kinetic_energy": "Se 54%, W 46%", "motion": "stretches W–Se"}]}, "structure": {"cell": {"a": 3.302, "c": 19.741}, "sites": [["W", "3a", 0, 0, 0], ["Se", "3a", 0, 0, 0.2491], ["Se", "3a", 0, 0, 0.4177]], "relaxed_in": "r²SCAN+rVV10", "starting_structure": "a calculated one from the Alexandria database"}, "ground_state": {"method": "r²SCAN+rVV10", "program": "dft", "energy_above_hull_meV_per_atom": 0, "magnetic_order": "none"}, "notes_on_the_results": {"notes": ["The Born charges, as means over directions and each element's atoms, are −0.90 for W and 0.45 for Se."]}, "run_times": {"this_property": ["r²SCAN+rVV10 finite-difference Γ-point phonons with their ground state (3 atoms, 256 k-points): 26 s on 4 vCPUs (AMD EPYC).", "r²SCAN DFPT permittivity and Born charges with their ground state (3 atoms, 256 k-points, further k-points of its own for the field's response): 20 s on 4 vCPUs (AMD EPYC).", "Together these used 3.1 vCPU-minutes."]}}